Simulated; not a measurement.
{"formula": "BaCa2LaCu", "space_group": "P4/mmm", "property": "optical response and colour of a metal", "method": {"name": "r²SCAN", "program": "dft", "known_error": "In our tests on 21 metals, its reflectance near 633 nm missed the measured one by 4 percentage points in the median, but by 19 to 28 in copper, TiN and AuAl₂, and in an earlier test by 38 in VN."}, "notes": ["The spectrum is that of independent particles, without local fields or spin–orbit coupling. The free electrons' damping isn't calculated, but taken as 0.1 eV. The transitions between bands are smeared by 0.1 eV, and their lifetimes, which would smooth peaks and dips, are left out.", "A reflectance is a flat surface's at normal incidence, and the colour is that of its mirror reflection in daylight. They and ε are means over polarisations. The film is free-standing and has that mean ε, and the sunlight is AM1.5G. The sphere is far smaller than the wavelength, and a value for a range is a mean over photon energy. The dip is the lowest clear local minimum from 390 to 750 nm, and its place is only rough.", "r²SCAN puts the filled d bands of Cu too high, so any transitions from them begin too low, in a true metal by some tenths of an eV. r²SCAN misplaces the f levels of La, so the transitions from or to them are unreliable.", "The lowest plasmon is taken as the first energy at which ε₁ rises through zero with an ε₂ under 2, or under 5 if that zero is sharp. The strongest peak of energy loss can lie far higher. Over 8 eV ε₁ often grazes zero, so the plasmon can be many eV wide, and another zero could have counted. Its energy hasn't been tested against measurement."], "structure": {"cell": {"a": 5.939, "c": 5.615}, "sites": [["Ba", "1a", 0, 0, 0], ["Ca", "2e", 0, 0.5, 0.5], ["La", "1c", 0.5, 0.5, 0], ["Cu", "1d", 0.5, 0.5, 0.5]], "relaxed_in": "r²SCAN", "starting_structure": "a calculated one from the Alexandria database"}, "values": {"unscreened_plasma_energy_of_free_electrons_eV": 2.41, "least_unscreened_plasma_energy_over_polarisations_eV": 2.2, "polarisation_of_plasmon_and_onset": "along c", "lowest_plasmon_eV": 8.99, "interband_onset_eV": null, "reflectance_percent": {"450 nm": 53, "550 nm": 61, "633 nm": 61, "650 nm": 60}, "permittivity_at_633_nm": {"ε1": -8.1, "ε2": 12}, "dip_in_reflectance": {"wavelength_nm": 420, "reflectance_percent": 48}, "interband_ε2": {"0.5 eV": 46, "0.75 eV": 35, "1 eV": 30, "1.25 eV": 25, "1.5 eV": 18, "2 eV": 11, "3 eV": 4.5, "5 eV": 3.3}, "plasmonic_quality_−ε1/ε2_at_633_nm": 0.66, "colour_CIELAB": {"L*": 82, "a*": -2, "b*": 7, "C*": 8}, "sunlight_absorbed_by_an_opaque_piece_percent": 40, "daylight_through_a_10_nm_film_percent": 42, "width_of_hyperbolic_range_eV": 0.0, "absorption_of_a_small_sphere_in_water_um2_per_um3": {"400 to 700 nm": 40, "700 to 1350 nm": 7.0}, "mean_interband_ε2_from_800_to_2500_nm": 29}, "ground_state": {"method": "r²SCAN", "program": "dft", "energy_above_hull_meV_per_atom": 93, "magnetic_order": "none"}, "notes_on_the_results": {"notes": ["The free electrons' plasma energy is 2.41 eV (2.2 across c and 2.8 along c). The plasmon is given for light polarised along c, where the crystal conducts best. That polarisation's ε₁ first rises through zero at 0.53 eV, but with an ε₂ of 40 that is too damped to count as a plasmon. The lowest zero that is sharp, or has little loss, is the plasmon at 8.99 eV.", "Up to 8 eV, the mean ε₂ of the transitions between bands has a local peak of 4.1 at 5.2 eV. For light polarised along c, the ε₂ of the transitions between bands is already over 1 at 0.3 eV, the lowest energy that is looked at, so no onset is given. A clear window, in which it stays under 1 just above the plasmon, is looked for only where the plasmon lies under 5 eV.", "At 633 nm, by axis, ε is −6.0 + 11i across c and −12 + 15i along c. Depending on the polarisation, it reflects 58% across c and 69% along c, a contrast of 11 points.", "Between 0.5 and 5 eV, a small sphere of it in water absorbs with its most prominent peak at 3.24 eV, where its cross-section for each volume is 101 μm² per μm³ and ε is −2.5 + 2.5i for the polarisation that absorbs most. The sphere's plasmon needs ε₁ near −3.5 and a small ε₂.", "From 4.12 eV to 5.17 eV, ε₁ is negative for one polarisation and positive for another, and that is the widest of several such stretches. But to count as hyperbolic it has to be larger in size than ε₂ in both, and no such range is 0.05 eV wide. Within that stretch it comes nearest at 5.06 eV, where ε is 0.69 + 3.4i across c and −0.84 + 4.2i along c."]}, "run_times": {"this_property": ["r²SCAN single point with independent-particle optics (5 atoms, 288 k-points, 111 bands, k·p interpolation between the k-points): 2.6 min on 4 vCPUs (Intel Xeon)."]}}